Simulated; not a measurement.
{"formula": "MgMnSbO6", "space_group": "P-31c", "property": "magnetic ground state among collinear orders", "method": {"name": "r²SCAN+U (U = 1.7 eV on Mn)", "program": "dft", "known_error": "On oxides and halides with a U in our tests, it told rightly whether a magnet has a net moment or is an antiferromagnet in 158 of 184, missed measured ordered moments by 0.3 μB on average, and gave an order to 10 of 11 that really have none. Its competing phases and elements may have used one too. Put on one zero, their energies agreed within 0.13 meV per atom in nine of ten, but about one magnetic run in fifty ended in another state."}, "notes": ["The moments are spins alone, and a site's is that within a sphere whose radius is about 0.4 of its atom's shortest bond.", "The values with spin–orbit coupling rest on a further run, with no atom moved and the spins started along c. All the others leave it out.", "The polarisation is averaged over about 0.1 eV."], "caution": "Some of these results are doubtful; see the notes after them.", "structure": {"cell": {"a": 5.049, "c": 8.756}, "sites": [["Mg", "2b", 0, 0, 0], ["Mn", "2c", "1/3", "2/3", 0.25], ["Sb", "2d", "2/3", "1/3", 0.25], ["O", "12i", 0.0133, 0.3585, 0.1319]], "relaxed_in": "r²SCAN+U (U = 1.7 eV on Mn)", "starting_structure": "a calculated one from the Alexandria database"}, "values": {"magnetic_order": "ferromagnetic", "kind_of_order_is_decided_in_this_method": true, "net_moment_μB_per_formula_unit": 2.0, "magnetisation_T": 0.24, "site_moments_μB": {"Mn": 2.58, "O": -0.15}, "spin_polarisation_at_fermi_level_percent": 100, "whole_band_gap_of_the_insulating_spin_eV": 3.32, "with_spin_orbit": {"sizes_of_spin_moments_μB": {"Mn": 2.58, "O": 0.15}, "net_spin_moment_μB_per_formula_unit": 2.0}, "without_it_on_the_same_k_points": {"sizes_of_spin_moments_μB": {"Mn": 2.58, "O": 0.15}, "net_spin_moment_μB_per_formula_unit": 2.0}, "list_of_orders": [{"order": "parallel spins", "energy_meV_per_magnetic_atom": 0}, {"order": "spins opposed in none of the Mn–Mn pairs at 5.05 Å and half at 5.26 Å", "energy_meV_per_magnetic_atom": 68}, {"order": "spins opposed in 2/3 of the Mn–Mn pairs at 5.05 Å and half at 5.26 Å", "energy_meV_per_magnetic_atom": 85}, {"order": "spins opposed in 2/3 of the Mn–Mn pairs at 5.05 Å and 1/3 at 5.26 Å", "energy_meV_per_magnetic_atom": 91}]}, "ground_state": {"method": "r²SCAN+U", "program": "dft", "energy_above_hull_meV_per_atom": 150}, "notes_on_the_results": {"notes": ["By their coarse meshes of k-points, the list's energies can be several meV off.", "This is the lowest state found from 14 collinear starts. The list's distances and energies, per Mn, are from rougher runs with fewer k-points, on the structure relaxed from parallel spins. With the two compared states relaxed and with the full k-points, the best other state lies 35 meV per Mn higher. The list leaves out further states, from +126 up.", "The electrons with a U may settle in several states, and this is the lowest that a search found in this cell. A run that starts from free atoms' orbitals, with high parallel spins, ends instead in another metallic state. That lies 10 meV per atom above the lowest state that a search of the orbitals finds, with both on a starting guess that a learned potential had relaxed and DFT hadn't.", "It is a half-metal, with its gap in the minority spin.", "The crystal comes out as a metal with its U, which suits insulators: a U favours moments, and an order of charges or orbitals that would open a gap can be missed."]}}